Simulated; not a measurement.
{"defect": "a dangling bond on Si, backed by two N and one O", "passivant": "B in place of the Si", "place": "0.7 Å into the amorphous Si₃N₄ from interface 2, Si₃N₄ under SiO₂", "stack": "SiO₂ on Si₃N₄", "series": ["one dangling bond's passivants (at H93, a dangling bond on Si, backed by two N and one O) in a stack of SiO₂ on Si₃N₄, by the passivant", "B in place of the Si on the dangling bonds in a stack of SiO₂ on Si₃N₄"], "model": "The clean cell has 264 atoms and is 11.3 × 11.3 Å in the plane. It repeats 14 Å of amorphous Si₃N₄ and 12 Å of amorphous SiO₂, with no vacuum. The two glasses are one small, fully bonded network, of about 2.8 g/cm³ in the nitride and 2.3 in the oxide. 7% of the nitride's atoms are H, which its band edges and permittivity leave out. The cell is one of 48 networks that were annealed by switching bonds under a model of springs, with 11 H atoms on chosen sorts of site. The learned potential PET-MAD relaxed the lowest, and r²SCAN chose among eight for a low energy, a clean gap and a usual density. The cell was aged until 47 anneals and pushes with PET-MAD proposed nothing that r²SCAN put 0.01 eV lower. r²SCAN then relaxed its atoms and its period. A real interface has many local structures, and this is only one.", "method": "Plane-wave PAW DFT in our DFT code, with waves that fade out about a cutoff of 510 eV and end at 561, the one k-point (¼, ¼, ¼) and 0.01 eV of Gaussian smearing. The meta-GGA r²SCAN and the screened hybrid HSE06 each relaxed all the atoms, at a fixed lattice. The learned potential PET-MAD, which knows no charge, relaxed 12 starts of the bare defect and 14 with the passivant, and proposed their forms. Rough neutral single points, and then the relaxed states' orbitals, suggested which charges could be stable with the Fermi level between about -1.6 and 5.1 eV on HSE06's scale below. No charge past ±4 was tried, nor past ±2 in a cell that differs from the clean one only by an O atom or an added H. r²SCAN relaxed the likeliest forms, and any that were built by rule, with the charge +1, 0, −1 or −2 when bare and 0 or −2 with the passivant. HSE06 relaxed the lowest of them, and further starts. Each charge's lowest state was then solved again with a free spin and a search for lower electronic states. A charge counts only if it stays at the defect, and its periodic images are removed by this study's own solution of Komsa and Pasquarello's model for layered dielectrics. The single points are only of the charges that HSE06 holds. So small a cell can't show a shallow level. A layer's band edges are calculated apart, in the same functional on a k-mesh, and lined up by the potential at its inner atoms. They are the bulk material's, and lack a thin layer's confinement, though a monolayer's are those of the lone sheet. A crystal's have r²SCAN's shift from spin–orbit coupling, which nothing else has, and a glass's lie in the tails of its bands. No energy has vibrations or temperature.", "known_errors": "Against 10 measured activation energies of H₂'s reaction with dangling bonds and of the H's loss, with zero-point terms, HSE06 was 0.35 eV off on average (16% of their size). That missed our marks, but beat predicting no change between like cases. The others' mean misses were: HISS 0.36 eV (17%), r²SCAN 0.39 eV (18%). At the Si and Ge of a channel, its barriers counted from H₂ in the gas were on average 0.33 eV too low (21%), and its energies to free an H atom 0.48 eV too high (18%). Some of the measured barriers count from H₂ dissolved in the oxide, which could move that first error by 0.1 eV (6%) either way. Those are all in Si, SiGe, SiC or SiO₂, and no other material's, passivant's or step's energy was checked. r²SCAN's anharmonic X–H stretches were on average 2.6% from 12 measured ones, some of them on free surfaces. That failed our check, as it did no better between like cases than predicting no change. Against 10 measured levels of dangling bonds at Si and SiC under SiO₂, HSE06 was 0.58 eV off on average (28% of the gap). That failed our check, as it did no better between like cases than predicting no change. On Si its +1/0 levels were on average 0.31 eV too low (28%), and its 0/−1 levels 0.13 eV too high (12%). On SiC those of a C adatom over a second-layer C, which may not be the measured centre, were 2.01 eV too high (62%). Against 46 measured levels of main-group defects in bulk crystals, placed in the middle of such stacks' channels, HSE06 gave a value for 43, and was 0.13 eV off on average (7% of the gap). That missed our marks, but beat predicting no change between like cases. Against 24 measured levels of transition metals placed likewise, HSE06 was 0.18 eV off on average (13% of the gap). That passed our check. Against 9 measured levels in insulators, which are less surely assigned, HSE06 gave a value for 7, and was 0.54 eV off on average (8% of the insulator's calculated gap), mostly too low. That missed our marks, but beat predicting no change between like cases. Against 36 measured valence offsets at insulators, HSE06 was 0.73 eV off on average (36% of their size), mostly too low. That missed our marks, but beat predicting no change between like cases. HSE06's isotropic hyperfine couplings were a median of 22% from 9 measured ones. That missed our marks, but beat predicting no change between like cases. This stack's HSE06 barrier for holes from amorphous Si₃N₄ into amorphous SiO₂, as a mean over its interfaces, is 0.28 eV (11%) under one laboratory's measurement. At the nitride's K centre (a dangling bond on Si with three N behind it), HSE06 had the neutral's spin on that Si, as measured, at 6 of 6 sites, and the measured negative U at 2 of 6 sites (with no value at 1). The mean of its two levels was 1.22 eV too low (27% of the gap). This is no independent check. A 4×4 k-mesh moved r²SCAN's formation energies of seven defects by up to 0.03 eV (about 1%) in a stack on Si that is 12 Å wide, and a Si vacancy's by 0.18 eV (about 5%) in one of 11 Å. The search for forms had one round unless the method says two, and it can miss a lower one, above all in a glass. After one round, a harder search put some charge over 0.1 eV lower in r²SCAN in 18 of 70 random defects, by 0.55 eV on average (19% of those formation energies) and up to 1.3. After two, a third round did so in 8 of 50 others, by 0.47 eV on average (23% of those formation energies) and up to 1.0. A state with fewer than two unpaired electrons had our DFT code's light search for lower electronic states, and its standard one lowered none of 180 such states. In 139 defects, VASP's r²SCAN levels on the same structures differed by 0.02 eV on average (0.8% of the first layer's HSE06 gap). In 73 cases drawn at random, a wider search from another seed found a passivated form over 0.1 eV lower in r²SCAN for 21, by up to 3.44 eV (74% of its binding energy). In 69 cases, VASP's r²SCAN binding energy on the same structures differed by 0.03 eV on average (0.5%).", "notes": ["Bare: In charge +1 it lies 1.9 Å into the amorphous Si₃N₄ from interface 2, Si₃N₄ under SiO₂.", "With the passivant: Other charges were tried only in r²SCAN, which gave none that HSE06 took up. This cell can't show a shallow level."], "conventions": "Edges, levels and orbitals count from each functional's own valence edge of amorphous Si₃N₄, where that layer comes nearest to the bare defect. A built-in field makes that edge vary with depth, which moves any energy that changes the charge. A binding energy is what it takes to remove the passivant, and a reaction energy is negative where passivation gives energy off. A solid element has its r²SCAN structure, a dense k-mesh, and no spin unless it's Cr, Mn, Fe, Co or Ni. An energy at an edge or at mid-gap has the Fermi level there in amorphous Si₃N₄, and each defect in its lowest held charge. Atoms keep their numbers in the clean stack, added ones follow those, and z runs across the layers. Each near atom is at its periodic image nearest the defect, so a bond may cross the cell's edge. An IAO charge is an atom's charge in our DFT code's intrinsic atomic orbitals.", "band_edges_eV": {"HSE06": {"amorphous Si₃N₄": {"valence": 0.0, "conduction": 4.44}, "amorphous SiO₂": {"valence": -2.33, "conduction": 5.14}}, "HISS": {"amorphous Si₃N₄": {"valence": 0.0, "conduction": 5.27}, "amorphous SiO₂": {"valence": -2.54, "conduction": 6.0}}, "TASK": {"amorphous Si₃N₄": {"valence": 0.0, "conduction": 4.51}, "amorphous SiO₂": {"valence": -2.29, "conduction": 6.21}}, "r²SCAN": {"amorphous Si₃N₄": {"valence": 0.0, "conduction": 3.55}, "amorphous SiO₂": {"valence": -2.11, "conduction": 4.26}}}, "reaction_energy_at_mid-gap_eV": {"exchanging atoms with α-rhombohedral B and Si": {"HSE06": -1.87, "HISS": -1.86, "r²SCAN": -1.6}}, "effect on the gap of amorphous Si₃N₄": {"bare, it has a deep level in the gap; with the passivant, it is neutral across the gap": ["HSE06", "HISS", "r²SCAN"]}, "lowest_held_charges_as_the_Fermi_level_rises_through_that_gap": {"bare": {"HSE06": ["+1", "0", "−1"], "HISS": ["+1", "0", "−1"], "TASK": ["+1", "0", "−1"], "r²SCAN": ["+1", "0", "−1"]}, "passivated": {"HSE06": ["0"], "HISS": ["0"], "r²SCAN": ["0"]}}, "charge_transition_levels_eV": {"bare": {"+1/0": {"HSE06": 2.04, "HISS": 2.4, "TASK": 1.44, "r²SCAN": 1.23}, "0/−1": {"HSE06": 2.37, "HISS": 3.03, "TASK": 1.94, "r²SCAN": 1.71}}, "passivated": "No deep level was found."}, "agreement_of_the_functionals": {"all_give_the_reaction_with_the_elements_one_sign": true, "all_give_one_effect_on_the_gap": true}, "bare_at_mid-gap_in_HSE06": [{"charge": "0", "net_spin_moment_mu_B": 1, "atoms": [{"atom": "Si92", "bonds_angstrom": {"O260": 1.639, "N37": 1.697, "N3": 1.844}, "bond_angles_degrees": [88.9, 113.8, 115.3], "iao_charge": 1.2, "iao_charge_in_the_clean_stack": 1.37}], "largest_move_of_a_host_atom_angstrom": {"within 5 Å": 0.05, "beyond": 0.03}, "hirshfeld_spins": {"Si92": 0.62}, "hyperfine_couplings_MHz": [{"atom": "Si92", "isotope": "Si-29", "isotropic": -1103.6, "principal_values": [-1223.1, -1044.6, -1043.2]}, {"atom": "O260", "isotope": "O-17", "isotropic": -47.3, "principal_values": [-75.6, -33.8, -32.6]}, {"atom": "N37", "isotope": "N-14", "isotropic": 32.1, "principal_values": [28.9, 29.4, 37.9]}, {"atom": "N3", "isotope": "N-14", "isotropic": 22.9, "principal_values": [18.7, 18.8, 31.2]}], "localised_orbitals": [{"eV": 0.72, "spin": "up", "filling": 1.0, "share_on_the_near_atoms": 0.92, "largest_shares": {"Si92": 0.53, "N3": 0.11, "O260": 0.09, "N37": 0.08}}, {"eV": 3.75, "spin": "down", "filling": 0.0, "share_on_the_near_atoms": 0.9, "largest_shares": {"Si92": 0.54, "O260": 0.08}}], "included_correction_for_periodic_images_eV": 0.0}], "passivated_in_HSE06": [{"charge": "0", "net_spin_moment_mu_B": 0, "atoms": [{"atom": "B265", "bonds_angstrom": {"O260": 1.356, "N37": 1.441, "N3": 1.502}, "bond_angles_degrees": [105.3, 125.2, 129.4], "iao_charge": 0.5}], "new_bonds_angstrom": {"N3–B265": 1.5, "N37–B265": 1.44, "O260–B265": 1.36}, "largest_move_of_a_host_atom_angstrom": {"within 5 Å": 0.19, "beyond": 0.06}, "included_correction_for_periodic_images_eV": 0.0, "near_atoms_angstrom": {"B265": [0.0, 0.0, 0.0], "O260": [1.22, 0.5, -0.3], "N37": [-1.24, 0.74, -0.03], "N3": [-0.37, -1.36, 0.53], "Si172": [-1.93, -0.72, 0.63], "Si117": [-1.66, 1.54, 1.44], "Si101": [2.66, -0.33, -0.25], "Si97": [0.91, -2.51, 0.53], "H77": [0.01, -0.49, 2.78], "N38": [-0.22, 1.5, 2.41], "N71": [2.28, -1.5, 0.9], "O258": [0.68, -3.08, -1.0], "N56": [-2.63, 0.19, 2.0], "Si158": [1.27, 2.26, 2.13], "N76": [0.76, -1.07, 3.13], "Si98": [2.3, -0.67, 2.5], "O263": [2.95, -0.47, -1.81]}}], "higher_forms_with_the_passivant": {"charge 0": {"r²SCAN": [{"eV_higher": 0.53, "net_spin_moment_mu_B": 0, "new_bonds_angstrom": {"N37–B265": 1.32, "O260–B265": 1.27}}]}}, "charges_tried_and_not_held_with_the_passivant": {"r²SCAN": {"−2": "the charge or a change of bonds went elsewhere in the stack"}}, "run_times": ["r²SCAN relaxation in our DFT code, 15 runs (263 to 264 atoms): 37 to 233 s each on 16 vCPUs (AMD EPYC, AMD EPYC 9755, Intel Xeon, Intel Xeon 6975P-C).", "search of the defect's forms with the learned potential PET-MAD, 2 runs (263 atoms): 337 to 398 s each on 16 vCPUs (AMD EPYC).", "r²SCAN single point with a search for lower states in our DFT code, 5 runs (263 to 264 atoms): 81 to 217 s each on 16 vCPUs (AMD EPYC, AMD EPYC 9755).", "r²SCAN rough single points on the proposed forms in our DFT code, 3 runs (263 atoms): 54 to 84 s each on 16 vCPUs (AMD EPYC, Intel Xeon 6975P-C).", "HSE06 relaxation in our DFT code, 2 runs (263 to 264 atoms): 22 to 40 s each on one H200.", "HSE06 single point with a search for lower states in our DFT code, 3 runs (263 to 264 atoms): 28 to 40 s each on one H200.", "HSE06 relaxation in our DFT code, 4 runs (263 atoms): 174 to 470 s each on 16 vCPUs (AMD EPYC, AMD EPYC 9755).", "HSE06 single point with a search for lower states in our DFT code (263 atoms): 30 s on one H100.", "HISS single point with a search for lower states in our DFT code, 4 runs (263 to 264 atoms): 47 to 62 s each on one H200.", "TASK single point with a search for lower states in our DFT code, 4 runs (263 to 264 atoms): 85 to 276 s each on 16 vCPUs (AMD EPYC).", "HSE06 single point with a search for lower states in our DFT code (263 atoms): 976 s on 32 vCPUs (AMD EPYC 9755).", "HISS single point with a search for lower states in our DFT code (263 atoms): 993 s on 32 vCPUs (AMD EPYC 9755)."]}